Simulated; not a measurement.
{"series": "Dopants on 0.521% of the Si sites of Si₃Ge (1.9×10²⁰ cm⁻³)", "what_changes": "the dopant", "about": "These values are gathered from the members' own records, and the series may have further members that aren't given here. A pair of members is compared in the methods that have both. The methods disagree on it if two put it in opposite orders, each by more than any stated margin, and it's otherwise too close to tell if one is within that margin. Signs are counted likewise. A percentage is null where the mean size is within the margin. Agreement between methods doesn't show that they're right.", "quantities": [{"quantity": "free electrons for each dopant, with holes negative", "methods_and_checks": ["Plane-wave PAW calculations in VASP 6.6.1 (our patched build) of ordered supercells with the undoped lattice, on r²SCAN's structures (with rVV10 in a layered host), with no spin–orbit coupling. Our own script unfolds their bands onto the host's."], "members": [{"member": "B", "note": "It takes the site Si 1c, beside 4 Si. Another site or form lies close, and the other methods might prefer it.", "r²SCAN": -1.0, "TASK": -1.0, "LAK": -1.0}, {"member": "C", "note": "It takes the site Si 1c, beside 4 Si. Another site or form lies close, and the other methods might prefer it.", "r²SCAN": 0.0, "TASK": 0.0, "LAK": 0.0}, {"member": "N", "note": "It takes the site Si 1c, beside 4 Si. It lowers its site's symmetry to the point group m. In r²SCAN, TASK and LAK it has a moment. In TASK and LAK other states lie between the host's edges, so the cell's own gap is narrower.", "r²SCAN": 0.0, "TASK": 0.0, "LAK": 0.0}, {"member": "Al", "note": "It takes the site Si 2g, beside 2 Si and 2 Ge. Another site or form lies close, and the other methods might prefer it.", "r²SCAN": -1.0, "TASK": -1.0, "LAK": -1.0}, {"member": "P", "note": "It takes the site Si 1c, beside 4 Si. Another site or form lies close, and the other methods might prefer it.", "r²SCAN": 1.0, "TASK": 1.0, "LAK": 1.0}, {"member": "Ga", "note": "It takes the site Si 2g, beside 2 Si and 2 Ge. Another site or form lies close, and the other methods might prefer it.", "r²SCAN": -1.0, "TASK": -1.0, "LAK": -1.0}, {"member": "As", "note": "It takes the site Si 2g, beside 2 Si and 2 Ge. Another site or form lies close, and the other methods might prefer it.", "r²SCAN": 1.0, "TASK": 1.0, "LAK": 1.0}, {"member": "In", "note": "It takes the site Si 2g, beside 2 Si and 2 Ge. Another site or form lies close, and the other methods might prefer it. In r²SCAN, TASK and LAK its effect on the Fermi level is uncertain. In r²SCAN, TASK and LAK it mixes so much with the band that its mass is rough.", "r²SCAN": -1.0, "TASK": -1.0, "LAK": -1.0}, {"member": "Sn", "note": "It takes the site Si 2g, beside 2 Si and 2 Ge. Another site or form lies close, and the other methods might prefer it.", "r²SCAN": 0.0, "TASK": 0.0, "LAK": 0.0}, {"member": "Sb", "note": "It takes the site Si 2g, beside 2 Si and 2 Ge. Another site or form lies close, and the other methods might prefer it.", "r²SCAN": 1.0, "TASK": 1.0, "LAK": 1.0}, {"member": "Te", "note": "It takes the site Si 2g, beside 2 Si and 2 Ge. Another site or form lies close, and the other methods might prefer it. In TASK and LAK it has a moment. In TASK its carriers are neither clearly free nor clearly bound.", "r²SCAN": 2.0, "LAK": 1.0}, {"member": "Bi", "note": "It takes the site Si 2g, beside 2 Si and 2 Ge. Another site or form lies close, and the other methods might prefer it.", "r²SCAN": 1.0, "TASK": 1.0, "LAK": 1.0}], "agreement": {"margin": 0.15, "all methods": {"on_each_member's_sign": {"agree": 9, "disagree": 0, "too_close_to_tell": 3}, "on_each_pair's_order": {"agree": 47, "disagree": 0, "too_close_to_tell": 19}}, "LAK against r²SCAN": {"on_each_member's_sign": {"agree": 9, "disagree": 0, "too_close_to_tell": 3}, "on_each_pair's_order": {"agree": 47, "disagree": 0, "too_close_to_tell": 19}, "mean_difference": -0.0833, "mean_absolute_difference_as_percent_of_the_mean_size": 10.0, "mean_absolute_difference_in_changes_between_members_as_percent_of_their_mean_size": 14.1}, "TASK against r²SCAN": {"on_each_member's_sign": {"agree": 8, "disagree": 0, "too_close_to_tell": 3}, "on_each_pair's_order": {"agree": 40, "disagree": 0, "too_close_to_tell": 15}, "mean_difference": 0.0, "mean_absolute_difference_as_percent_of_the_mean_size": 0.0, "mean_absolute_difference_in_changes_between_members_as_percent_of_their_mean_size": 0.0}}}, {"quantity": "the gap between the cell's own filled and empty bands, at the undoped lattice, in eV", "methods_and_checks": ["Plane-wave PAW calculations in VASP 6.6.1 (our patched build) of ordered supercells with the undoped lattice, on r²SCAN's structures (with rVV10 in a layered host), with no spin–orbit coupling. Our own script unfolds their bands onto the host's. It's over the k-points that were run, and counts the dopant's own bands. It's negative where they overlap, and isn't given where the carriers are clearly free or a band is partly filled."], "members": [{"member": "B", "note": "It takes the site Si 1c, beside 4 Si. Another site or form lies close, and the other methods might prefer it."}, {"member": "C", "note": "It takes the site Si 1c, beside 4 Si. Another site or form lies close, and the other methods might prefer it.", "r²SCAN": 0.546, "TASK": 0.749, "LAK": 0.922}, {"member": "N", "note": "It takes the site Si 1c, beside 4 Si. It lowers its site's symmetry to the point group m. In r²SCAN, TASK and LAK it has a moment. In TASK and LAK other states lie between the host's edges, so the cell's own gap is narrower.", "r²SCAN": 0.519, "TASK": 0.715, "LAK": 0.881}, {"member": "Al", "note": "It takes the site Si 2g, beside 2 Si and 2 Ge. Another site or form lies close, and the other methods might prefer it."}, {"member": "P", "note": "It takes the site Si 1c, beside 4 Si. Another site or form lies close, and the other methods might prefer it."}, {"member": "Ga", "note": "It takes the site Si 2g, beside 2 Si and 2 Ge. Another site or form lies close, and the other methods might prefer it."}, {"member": "As", "note": "It takes the site Si 2g, beside 2 Si and 2 Ge. Another site or form lies close, and the other methods might prefer it."}, {"member": "In", "note": "It takes the site Si 2g, beside 2 Si and 2 Ge. Another site or form lies close, and the other methods might prefer it. In r²SCAN, TASK and LAK its effect on the Fermi level is uncertain. In r²SCAN, TASK and LAK it mixes so much with the band that its mass is rough."}, {"member": "Sn", "note": "It takes the site Si 2g, beside 2 Si and 2 Ge. Another site or form lies close, and the other methods might prefer it.", "r²SCAN": 0.542, "TASK": 0.746, "LAK": 0.915}, {"member": "Sb", "note": "It takes the site Si 2g, beside 2 Si and 2 Ge. Another site or form lies close, and the other methods might prefer it."}, {"member": "Te", "note": "It takes the site Si 2g, beside 2 Si and 2 Ge. Another site or form lies close, and the other methods might prefer it. In TASK and LAK it has a moment. In TASK its carriers are neither clearly free nor clearly bound."}, {"member": "Bi", "note": "It takes the site Si 2g, beside 2 Si and 2 Ge. Another site or form lies close, and the other methods might prefer it."}], "agreement": {"margin": 0.01, "all methods": {"on_each_member's_sign": {"agree": 3, "disagree": 0}, "on_each_pair's_order": {"agree": 2, "disagree": 0, "too_close_to_tell": 1}}, "TASK against r²SCAN": {"on_each_member's_sign": {"agree": 3, "disagree": 0}, "on_each_pair's_order": {"agree": 2, "disagree": 0, "too_close_to_tell": 1}, "mean_difference": 0.201, "mean_absolute_difference_as_percent_of_the_mean_size": 37.5, "mean_absolute_difference_in_changes_between_members_as_percent_of_their_mean_size": 29.6}, "LAK against r²SCAN": {"on_each_member's_sign": {"agree": 3, "disagree": 0}, "on_each_pair's_order": {"agree": 2, "disagree": 0, "too_close_to_tell": 1}, "mean_difference": 0.37, "mean_absolute_difference_as_percent_of_the_mean_size": 69.1, "mean_absolute_difference_in_changes_between_members_as_percent_of_their_mean_size": 51.9}}}, {"quantity": "the change in the gap between the host's band edges, at the undoped lattice, in eV", "methods_and_checks": ["Plane-wave PAW calculations in VASP 6.6.1 (our patched build) of ordered supercells with the undoped lattice, on r²SCAN's structures (with rVV10 in a layered host), with no spin–orbit coupling. Our own script unfolds their bands onto the host's. None of these functionals has the carriers' dynamical screening, which narrows a real doped crystal's gap, and only the hybrid has part of their exchange. The gap's narrowing by carriers missed our check: for Si in β-Ga₂O₃ and Zn in GaAs, HSE06 gave only about 12% of that inferred from measurements, and the meta-GGAs about 5%. For 11 isovalent dopants in tetrahedral hosts and In₂O₃, HSE06's change of gap, with the lattice free, always had the measured sign, and a median error of 0.02 eV, or 18% (15 to 34% in the meta-GGAs). It missed our check on the differences between one host's dopants. The array's shape matters. For 147 dopants in two shapes of cell, scaled to one concentration, r²SCAN's change of gap differed by a median of 0.012 eV (28% of it), and for one in ten by over 0.04 eV, or more than its own size. The edges are the host's own, at Γ and at M, and each is the mean of any states that the dopant splits, at one k-point of the cell. Its own states, a split-off one or another valley may lie further into the gap."], "members": [{"member": "B", "note": "It takes the site Si 1c, beside 4 Si. Another site or form lies close, and the other methods might prefer it.", "r²SCAN": -0.018, "TASK": -0.02, "LAK": -0.019}, {"member": "C", "note": "It takes the site Si 1c, beside 4 Si. Another site or form lies close, and the other methods might prefer it.", "r²SCAN": -0.006, "TASK": -0.007, "LAK": -0.007}, {"member": "N", "note": "It takes the site Si 1c, beside 4 Si. It lowers its site's symmetry to the point group m. In r²SCAN, TASK and LAK it has a moment. In TASK and LAK other states lie between the host's edges, so the cell's own gap is narrower.", "r²SCAN": 0.009, "TASK": 0.01, "LAK": 0.005}, {"member": "Al", "note": "It takes the site Si 2g, beside 2 Si and 2 Ge. Another site or form lies close, and the other methods might prefer it.", "r²SCAN": -0.029, "TASK": -0.031, "LAK": -0.035}, {"member": "P", "note": "It takes the site Si 1c, beside 4 Si. Another site or form lies close, and the other methods might prefer it.", "r²SCAN": -0.005, "TASK": -0.013, "LAK": -0.006}, {"member": "Ga", "note": "It takes the site Si 2g, beside 2 Si and 2 Ge. Another site or form lies close, and the other methods might prefer it.", "r²SCAN": -0.032, "TASK": -0.034, "LAK": -0.039}, {"member": "As", "note": "It takes the site Si 2g, beside 2 Si and 2 Ge. Another site or form lies close, and the other methods might prefer it.", "r²SCAN": -0.008, "TASK": -0.017, "LAK": -0.01}, {"member": "In", "note": "It takes the site Si 2g, beside 2 Si and 2 Ge. Another site or form lies close, and the other methods might prefer it. In r²SCAN, TASK and LAK its effect on the Fermi level is uncertain. In r²SCAN, TASK and LAK it mixes so much with the band that its mass is rough.", "r²SCAN": -0.059, "TASK": -0.064, "LAK": -0.075}, {"member": "Sn", "note": "It takes the site Si 2g, beside 2 Si and 2 Ge. Another site or form lies close, and the other methods might prefer it.", "r²SCAN": -0.008, "TASK": -0.009, "LAK": -0.011}, {"member": "Sb", "note": "It takes the site Si 2g, beside 2 Si and 2 Ge. Another site or form lies close, and the other methods might prefer it.", "r²SCAN": -0.012, "TASK": -0.022, "LAK": -0.014}, {"member": "Te", "note": "It takes the site Si 2g, beside 2 Si and 2 Ge. Another site or form lies close, and the other methods might prefer it. In TASK and LAK it has a moment. In TASK its carriers are neither clearly free nor clearly bound.", "r²SCAN": -0.02, "TASK": -0.03, "LAK": -0.024}, {"member": "Bi", "note": "It takes the site Si 2g, beside 2 Si and 2 Ge. Another site or form lies close, and the other methods might prefer it.", "r²SCAN": -0.009, "TASK": -0.017, "LAK": -0.011}], "agreement": {"margin": 0.01, "all methods": {"on_each_member's_sign": {"agree": 6, "disagree": 0, "too_close_to_tell": 6}, "on_each_pair's_order": {"agree": 40, "disagree": 0, "too_close_to_tell": 26}}, "TASK against r²SCAN": {"on_each_member's_sign": {"agree": 6, "disagree": 0, "too_close_to_tell": 6}, "on_each_pair's_order": {"agree": 40, "disagree": 0, "too_close_to_tell": 26}, "mean_difference": -0.00475, "mean_absolute_difference_as_percent_of_the_mean_size": 27.4, "mean_absolute_difference_in_changes_between_members_as_percent_of_their_mean_size": 24.8}, "LAK against r²SCAN": {"on_each_member's_sign": {"agree": 6, "disagree": 0, "too_close_to_tell": 6}, "on_each_pair's_order": {"agree": 43, "disagree": 0, "too_close_to_tell": 23}, "mean_difference": -0.00408, "mean_absolute_difference_as_percent_of_the_mean_size": 22.8, "mean_absolute_difference_in_changes_between_members_as_percent_of_their_mean_size": 21.8}}}, {"quantity": "the change in the gap once the lattice is free, in eV", "methods_and_checks": ["Plane-wave PAW calculations in VASP 6.6.1 (our patched build) of ordered supercells with the undoped lattice, on r²SCAN's structures (with rVV10 in a layered host), with no spin–orbit coupling. Our own script unfolds their bands onto the host's. None of these functionals has the carriers' dynamical screening, which narrows a real doped crystal's gap, and only the hybrid has part of their exchange. The gap's narrowing by carriers missed our check: for Si in β-Ga₂O₃ and Zn in GaAs, HSE06 gave only about 12% of that inferred from measurements, and the meta-GGAs about 5%. For 11 isovalent dopants in tetrahedral hosts and In₂O₃, HSE06's change of gap, with the lattice free, always had the measured sign, and a median error of 0.02 eV, or 18% (15 to 34% in the meta-GGAs). It missed our check on the differences between one host's dopants. The array's shape matters. For 147 dopants in two shapes of cell, scaled to one concentration, r²SCAN's change of gap differed by a median of 0.012 eV (28% of it), and for one in ten by over 0.04 eV, or more than its own size. The edges are the host's own, at Γ and at M, and each is the mean of any states that the dopant splits, at one k-point of the cell. Its own states, a split-off one or another valley may lie further into the gap. To that is added the undoped host's change of gap, in r²SCAN, under the strain that would free the doped cell."], "members": [{"member": "B", "note": "It takes the site Si 1c, beside 4 Si. Another site or form lies close, and the other methods might prefer it.", "r²SCAN": -0.026, "TASK": -0.028, "LAK": -0.028}, {"member": "C", "note": "It takes the site Si 1c, beside 4 Si. Another site or form lies close, and the other methods might prefer it.", "r²SCAN": -0.016, "TASK": -0.017, "LAK": -0.017}, {"member": "N", "note": "It takes the site Si 1c, beside 4 Si. It lowers its site's symmetry to the point group m. In r²SCAN, TASK and LAK it has a moment. In TASK and LAK other states lie between the host's edges, so the cell's own gap is narrower.", "r²SCAN": 0.003, "TASK": 0.004, "LAK": -0.001}, {"member": "Al", "note": "It takes the site Si 2g, beside 2 Si and 2 Ge. Another site or form lies close, and the other methods might prefer it.", "r²SCAN": -0.028, "TASK": -0.03, "LAK": -0.034}, {"member": "Ga", "note": "It takes the site Si 2g, beside 2 Si and 2 Ge. Another site or form lies close, and the other methods might prefer it.", "r²SCAN": -0.032, "TASK": -0.034, "LAK": -0.039}, {"member": "In", "note": "It takes the site Si 2g, beside 2 Si and 2 Ge. Another site or form lies close, and the other methods might prefer it. In r²SCAN, TASK and LAK its effect on the Fermi level is uncertain. In r²SCAN, TASK and LAK it mixes so much with the band that its mass is rough.", "r²SCAN": -0.055, "TASK": -0.06, "LAK": -0.072}, {"member": "Sn", "note": "It takes the site Si 2g, beside 2 Si and 2 Ge. Another site or form lies close, and the other methods might prefer it.", "r²SCAN": -0.004, "TASK": -0.004, "LAK": -0.006}], "agreement": {"margin": 0.01, "all methods": {"on_each_member's_sign": {"agree": 5, "disagree": 0, "too_close_to_tell": 2}, "on_each_pair's_order": {"agree": 16, "disagree": 0, "too_close_to_tell": 5}}, "TASK against r²SCAN": {"on_each_member's_sign": {"agree": 5, "disagree": 0, "too_close_to_tell": 2}, "on_each_pair's_order": {"agree": 16, "disagree": 0, "too_close_to_tell": 5}, "mean_difference": -0.00157, "mean_absolute_difference_as_percent_of_the_mean_size": 7.9, "mean_absolute_difference_in_changes_between_members_as_percent_of_their_mean_size": 9.5}, "LAK against r²SCAN": {"on_each_member's_sign": {"agree": 5, "disagree": 0, "too_close_to_tell": 2}, "on_each_pair's_order": {"agree": 16, "disagree": 0, "too_close_to_tell": 5}, "mean_difference": -0.00557, "mean_absolute_difference_as_percent_of_the_mean_size": 23.8, "mean_absolute_difference_in_changes_between_members_as_percent_of_their_mean_size": 25.6}}}, {"quantity": "the Fermi level's depth into the valence band, in eV", "methods_and_checks": ["Plane-wave PAW calculations in VASP 6.6.1 (our patched build) of ordered supercells with the undoped lattice, on r²SCAN's structures (with rVV10 in a layered host), with no spin–orbit coupling. Our own script unfolds their bands onto the host's. The rise of the absorption edge, or of the Fermi level over the valence edge, missed our check: for 10 donors in oxides and GaN, HSE06's was always above the measured one, by a median of 0.24 eV, or 82%, and the meta-GGAs' by 0.23 to 0.29 eV. It had the right order in 39 of the 41 pairs of one lab's samples that differ by over 0.05 eV. Between two shapes of cell, for 120 donors and acceptors in r²SCAN, the dopant's effect on the Fermi level differed by a median of 0.006 eV (2% of its depth), and for one in ten by over 0.04 eV (9%). Its effect on the mass differed by under 4% of the mass for nine in ten."], "members": [{"member": "B", "note": "It takes the site Si 1c, beside 4 Si. Another site or form lies close, and the other methods might prefer it.", "r²SCAN": 0.123, "TASK": 0.136, "LAK": 0.118}, {"member": "Al", "note": "It takes the site Si 2g, beside 2 Si and 2 Ge. Another site or form lies close, and the other methods might prefer it.", "r²SCAN": 0.113, "TASK": 0.126, "LAK": 0.104}, {"member": "Ga", "note": "It takes the site Si 2g, beside 2 Si and 2 Ge. Another site or form lies close, and the other methods might prefer it.", "r²SCAN": 0.111, "TASK": 0.124, "LAK": 0.1}, {"member": "In", "note": "It takes the site Si 2g, beside 2 Si and 2 Ge. Another site or form lies close, and the other methods might prefer it. In r²SCAN, TASK and LAK its effect on the Fermi level is uncertain. In r²SCAN, TASK and LAK it mixes so much with the band that its mass is rough.", "r²SCAN": 0.093, "TASK": 0.103, "LAK": 0.074}], "agreement": {"margin": 0.03, "all methods": {"on_each_member's_sign": {"agree": 4, "disagree": 0}, "on_each_pair's_order": {"agree": 0, "disagree": 0, "too_close_to_tell": 6}}, "TASK against r²SCAN": {"on_each_member's_sign": {"agree": 4, "disagree": 0}, "on_each_pair's_order": {"agree": 0, "disagree": 0, "too_close_to_tell": 6}, "mean_difference": 0.0123, "mean_absolute_difference_as_percent_of_the_mean_size": 11.1, "mean_absolute_difference_in_changes_between_members_as_percent_of_their_mean_size": null}, "LAK against r²SCAN": {"on_each_member's_sign": {"agree": 4, "disagree": 0}, "on_each_pair's_order": {"agree": 0, "disagree": 0, "too_close_to_tell": 6}, "mean_difference": -0.011, "mean_absolute_difference_as_percent_of_the_mean_size": 10.0, "mean_absolute_difference_in_changes_between_members_as_percent_of_their_mean_size": null}}}, {"quantity": "the holes' optical mass, in free electron masses", "methods_and_checks": ["Plane-wave PAW calculations in VASP 6.6.1 (our patched build) of ordered supercells with the undoped lattice, on r²SCAN's structures (with rVV10 in a layered host), with no spin–orbit coupling. Our own script unfolds their bands onto the host's. The masses missed our check against measured plasma energies: for 10 pairs of host and dopant, HSE06's median error was 32%, and the meta-GGAs' 19 to 34%. In HSE06, Mo in In₂O₃ got no mass, and counts as a miss. P in Ge was within 1%, Sn in In₂O₃ about 10% too light, C in GaAs 45% too heavy, and Nb in SrTiO₃ 65% too light. Two labs' masses for Al in ZnO themselves differ by a factor of 1.8. Between two shapes of cell, for 120 donors and acceptors in r²SCAN, the dopant's effect on the Fermi level differed by a median of 0.006 eV (2% of its depth), and for one in ten by over 0.04 eV (9%). Its effect on the mass differed by under 4% of the mass for nine in ten."], "members": [{"member": "B", "note": "It takes the site Si 1c, beside 4 Si. Another site or form lies close, and the other methods might prefer it.", "r²SCAN": 0.308, "TASK": 0.28, "LAK": 0.321}, {"member": "Al", "note": "It takes the site Si 2g, beside 2 Si and 2 Ge. Another site or form lies close, and the other methods might prefer it.", "r²SCAN": 0.315, "TASK": 0.286, "LAK": 0.332}, {"member": "Ga", "note": "It takes the site Si 2g, beside 2 Si and 2 Ge. Another site or form lies close, and the other methods might prefer it.", "r²SCAN": 0.313, "TASK": 0.285, "LAK": 0.331}, {"member": "In", "note": "It takes the site Si 2g, beside 2 Si and 2 Ge. Another site or form lies close, and the other methods might prefer it. In r²SCAN, TASK and LAK its effect on the Fermi level is uncertain. In r²SCAN, TASK and LAK it mixes so much with the band that its mass is rough.", "r²SCAN": 0.333, "TASK": 0.303, "LAK": 0.366}], "agreement": {"margin": 0.02, "all methods": {"on_each_member's_sign": {"agree": 4, "disagree": 0}, "on_each_pair's_order": {"agree": 1, "disagree": 0, "too_close_to_tell": 5}}, "TASK against r²SCAN": {"on_each_member's_sign": {"agree": 4, "disagree": 0}, "on_each_pair's_order": {"agree": 1, "disagree": 0, "too_close_to_tell": 5}, "mean_difference": -0.0288, "mean_absolute_difference_as_percent_of_the_mean_size": 9.1, "mean_absolute_difference_in_changes_between_members_as_percent_of_their_mean_size": null}, "LAK against r²SCAN": {"on_each_member's_sign": {"agree": 4, "disagree": 0}, "on_each_pair's_order": {"agree": 1, "disagree": 0, "too_close_to_tell": 5}, "mean_difference": 0.0203, "mean_absolute_difference_as_percent_of_the_mean_size": 6.4, "mean_absolute_difference_in_changes_between_members_as_percent_of_their_mean_size": null}}}, {"quantity": "the holes' optical mass over that of the undoped host's rigid bands with as many, less one, in %", "methods_and_checks": ["Plane-wave PAW calculations in VASP 6.6.1 (our patched build) of ordered supercells with the undoped lattice, on r²SCAN's structures (with rVV10 in a layered host), with no spin–orbit coupling. Our own script unfolds their bands onto the host's. Between two shapes of cell, for 120 donors and acceptors in r²SCAN, the dopant's effect on the Fermi level differed by a median of 0.006 eV (2% of its depth), and for one in ten by over 0.04 eV (9%). Its effect on the mass differed by under 4% of the mass for nine in ten."], "members": [{"member": "B", "note": "It takes the site Si 1c, beside 4 Si. Another site or form lies close, and the other methods might prefer it.", "r²SCAN": 0.0, "TASK": 0.0, "LAK": 0.0}, {"member": "Al", "note": "It takes the site Si 2g, beside 2 Si and 2 Ge. Another site or form lies close, and the other methods might prefer it.", "r²SCAN": 2.0, "TASK": 2.0, "LAK": 3.0}, {"member": "Ga", "note": "It takes the site Si 2g, beside 2 Si and 2 Ge. Another site or form lies close, and the other methods might prefer it.", "r²SCAN": 2.0, "TASK": 2.0, "LAK": 3.0}, {"member": "In", "note": "It takes the site Si 2g, beside 2 Si and 2 Ge. Another site or form lies close, and the other methods might prefer it. In r²SCAN, TASK and LAK its effect on the Fermi level is uncertain. In r²SCAN, TASK and LAK it mixes so much with the band that its mass is rough.", "r²SCAN": 8.0, "TASK": 8.0, "LAK": 14.0}], "agreement": {"margin": 8.0, "all methods": {"on_each_member's_sign": {"agree": 0, "disagree": 0, "too_close_to_tell": 4}, "on_each_pair's_order": {"agree": 0, "disagree": 0, "too_close_to_tell": 6}}, "TASK against r²SCAN": {"on_each_member's_sign": {"agree": 0, "disagree": 0, "too_close_to_tell": 4}, "on_each_pair's_order": {"agree": 0, "disagree": 0, "too_close_to_tell": 6}, "mean_difference": 0.0, "mean_absolute_difference_as_percent_of_the_mean_size": null, "mean_absolute_difference_in_changes_between_members_as_percent_of_their_mean_size": null}, "LAK against r²SCAN": {"on_each_member's_sign": {"agree": 0, "disagree": 0, "too_close_to_tell": 4}, "on_each_pair's_order": {"agree": 0, "disagree": 0, "too_close_to_tell": 6}, "mean_difference": 2.0, "mean_absolute_difference_as_percent_of_the_mean_size": null, "mean_absolute_difference_in_changes_between_members_as_percent_of_their_mean_size": null}}}, {"quantity": "the lattice's mean linear strain over the dopants' density, in Å³", "methods_and_checks": ["r²SCAN in VASP 6.6.1 (our patched build): the stress of an ordered supercell, relaxed at the undoped lattice, over the host's stiffness. Against measured lattices, for 17 dopants in Si, Ge, diamond, GaAs, GaSb and two oxides, the median error in the strain over the dopants' density was 0.25 Å³, or 9%, with every sign right, which passed our check. In those oxides, Nb's in SrTiO₃ was 1% too large, and Sn's in In₂O₃ 37% too small. It has no layered host."], "members": [{"member": "B", "note": "It takes the site Si 1c, beside 4 Si. Another site or form lies close, and the other methods might prefer it.", "r²SCAN": -6.22}, {"member": "C", "note": "It takes the site Si 1c, beside 4 Si. Another site or form lies close, and the other methods might prefer it.", "r²SCAN": -8.46}, {"member": "N", "note": "It takes the site Si 1c, beside 4 Si. It lowers its site's symmetry to the point group m. In r²SCAN, TASK and LAK it has a moment. In TASK and LAK other states lie between the host's edges, so the cell's own gap is narrower.", "r²SCAN": -6.04}, {"member": "Al", "note": "It takes the site Si 2g, beside 2 Si and 2 Ge. Another site or form lies close, and the other methods might prefer it.", "r²SCAN": 1.62}, {"member": "Ga", "note": "It takes the site Si 2g, beside 2 Si and 2 Ge. Another site or form lies close, and the other methods might prefer it.", "r²SCAN": 0.89}, {"member": "In", "note": "It takes the site Si 2g, beside 2 Si and 2 Ge. Another site or form lies close, and the other methods might prefer it. In r²SCAN, TASK and LAK its effect on the Fermi level is uncertain. In r²SCAN, TASK and LAK it mixes so much with the band that its mass is rough.", "r²SCAN": 3.88}, {"member": "Sn", "note": "It takes the site Si 2g, beside 2 Si and 2 Ge. Another site or form lies close, and the other methods might prefer it.", "r²SCAN": 4.0}]}, {"quantity": "the scattering potential for holes, in eV Å³", "methods_and_checks": ["Plane-wave PAW calculations in VASP 6.6.1 (our patched build) of ordered supercells with the undoped lattice, on r²SCAN's structures (with rVV10 in a layered host), with no spin–orbit coupling. Our own script unfolds their bands onto the host's. The array folds host states near the valence edge onto each other, and the dopant's self-consistent potential mixes them. The scattering potential is the root-mean-square matrix element between those that first become nearly level, about 0.08 eV from the edge and 0.40 Å⁻¹ apart, times the cell's volume. Where a second band is nearly level at the same wavevector, the mean includes the element with it too, which may be zero by symmetry. In the Born approximation the rate of scattering between them goes as its square. It isn't a mobility, and says nothing of scattering between other states. It's left out where the dopant mixes them strongly with further levels. It hasn't been checked against measurements."], "members": [{"member": "B", "note": "It takes the site Si 1c, beside 4 Si. Another site or form lies close, and the other methods might prefer it.", "r²SCAN": 90.0, "TASK": 100.0, "LAK": 100.0}, {"member": "Al", "note": "It takes the site Si 2g, beside 2 Si and 2 Ge. Another site or form lies close, and the other methods might prefer it.", "r²SCAN": 210.0, "TASK": 220.0, "LAK": 240.0}, {"member": "Ga", "note": "It takes the site Si 2g, beside 2 Si and 2 Ge. Another site or form lies close, and the other methods might prefer it.", "r²SCAN": 230.0, "TASK": 250.0, "LAK": 270.0}, {"member": "In", "note": "It takes the site Si 2g, beside 2 Si and 2 Ge. Another site or form lies close, and the other methods might prefer it. In r²SCAN, TASK and LAK its effect on the Fermi level is uncertain. In r²SCAN, TASK and LAK it mixes so much with the band that its mass is rough.", "r²SCAN": 340.0, "TASK": 380.0, "LAK": 410.0}], "agreement": {"margin": 10.0, "all methods": {"on_each_member's_sign": {"agree": 4, "disagree": 0}, "on_each_pair's_order": {"agree": 6, "disagree": 0}}, "TASK against r²SCAN": {"on_each_member's_sign": {"agree": 4, "disagree": 0}, "on_each_pair's_order": {"agree": 6, "disagree": 0}, "mean_difference": 20.0, "mean_absolute_difference_as_percent_of_the_mean_size": 9.2, "mean_absolute_difference_in_changes_between_members_as_percent_of_their_mean_size": 13.0}, "LAK against r²SCAN": {"on_each_member's_sign": {"agree": 4, "disagree": 0}, "on_each_pair's_order": {"agree": 6, "disagree": 0}, "mean_difference": 37.5, "mean_absolute_difference_as_percent_of_the_mean_size": 17.2, "mean_absolute_difference_in_changes_between_members_as_percent_of_their_mean_size": 24.7}}}, {"quantity": "the scattering potential for electrons, in eV Å³", "methods_and_checks": ["Plane-wave PAW calculations in VASP 6.6.1 (our patched build) of ordered supercells with the undoped lattice, on r²SCAN's structures (with rVV10 in a layered host), with no spin–orbit coupling. Our own script unfolds their bands onto the host's. The array folds host states near the conduction edge onto each other, and the dopant's self-consistent potential mixes them. The scattering potential is the root-mean-square matrix element between those that first become nearly level, about 0.20 eV from the edge and 0.40 Å⁻¹ apart, times the cell's volume. Where a second band is nearly level at the same wavevector, the mean includes the element with it too, which may be zero by symmetry. In the Born approximation the rate of scattering between them goes as its square. It isn't a mobility, and says nothing of scattering between other states. It's left out where the dopant mixes them strongly with further levels. It hasn't been checked against measurements."], "members": [{"member": "C", "note": "It takes the site Si 1c, beside 4 Si. Another site or form lies close, and the other methods might prefer it.", "r²SCAN": 30.0, "TASK": 39.0, "LAK": 28.0}, {"member": "P", "note": "It takes the site Si 1c, beside 4 Si. Another site or form lies close, and the other methods might prefer it.", "r²SCAN": 22.0, "TASK": 25.0, "LAK": 24.0}, {"member": "As", "note": "It takes the site Si 2g, beside 2 Si and 2 Ge. Another site or form lies close, and the other methods might prefer it.", "r²SCAN": 53.0, "TASK": 59.0, "LAK": 57.0}, {"member": "Sn", "note": "It takes the site Si 2g, beside 2 Si and 2 Ge. Another site or form lies close, and the other methods might prefer it.", "r²SCAN": 11.0, "TASK": 16.0, "LAK": 11.0}, {"member": "Sb", "note": "It takes the site Si 2g, beside 2 Si and 2 Ge. Another site or form lies close, and the other methods might prefer it.", "r²SCAN": 35.0, "TASK": 41.0, "LAK": 38.0}, {"member": "Bi", "note": "It takes the site Si 2g, beside 2 Si and 2 Ge. Another site or form lies close, and the other methods might prefer it.", "r²SCAN": 71.0, "TASK": 89.0, "LAK": 84.0}], "agreement": {"margin": 10.0, "all methods": {"on_each_member's_sign": {"agree": 6, "disagree": 0}, "on_each_pair's_order": {"agree": 12, "disagree": 0, "too_close_to_tell": 3}}, "TASK against r²SCAN": {"on_each_member's_sign": {"agree": 6, "disagree": 0}, "on_each_pair's_order": {"agree": 12, "disagree": 0, "too_close_to_tell": 3}, "mean_difference": 7.83, "mean_absolute_difference_as_percent_of_the_mean_size": 21.2, "mean_absolute_difference_in_changes_between_members_as_percent_of_their_mean_size": 21.9}, "LAK against r²SCAN": {"on_each_member's_sign": {"agree": 6, "disagree": 0}, "on_each_pair's_order": {"agree": 13, "disagree": 0, "too_close_to_tell": 2}, "mean_difference": 3.33, "mean_absolute_difference_as_percent_of_the_mean_size": 10.8, "mean_absolute_difference_in_changes_between_members_as_percent_of_their_mean_size": 22.1}}}, {"quantity": "the Fermi level's depth into the conduction band, in eV", "methods_and_checks": ["Plane-wave PAW calculations in VASP 6.6.1 (our patched build) of ordered supercells with the undoped lattice, on r²SCAN's structures (with rVV10 in a layered host), with no spin–orbit coupling. Our own script unfolds their bands onto the host's. The rise of the absorption edge, or of the Fermi level over the valence edge, missed our check: for 10 donors in oxides and GaN, HSE06's was always above the measured one, by a median of 0.24 eV, or 82%, and the meta-GGAs' by 0.23 to 0.29 eV. It had the right order in 39 of the 41 pairs of one lab's samples that differ by over 0.05 eV. Between two shapes of cell, for 120 donors and acceptors in r²SCAN, the dopant's effect on the Fermi level differed by a median of 0.006 eV (2% of its depth), and for one in ten by over 0.04 eV (9%). Its effect on the mass differed by under 4% of the mass for nine in ten."], "members": [{"member": "P", "note": "It takes the site Si 1c, beside 4 Si. Another site or form lies close, and the other methods might prefer it.", "r²SCAN": 0.224, "TASK": 0.267, "LAK": 0.198}, {"member": "As", "note": "It takes the site Si 2g, beside 2 Si and 2 Ge. Another site or form lies close, and the other methods might prefer it.", "r²SCAN": 0.22, "TASK": 0.264, "LAK": 0.194}, {"member": "Sb", "note": "It takes the site Si 2g, beside 2 Si and 2 Ge. Another site or form lies close, and the other methods might prefer it.", "r²SCAN": 0.225, "TASK": 0.269, "LAK": 0.2}, {"member": "Te", "note": "It takes the site Si 2g, beside 2 Si and 2 Ge. Another site or form lies close, and the other methods might prefer it. In TASK and LAK it has a moment. In TASK its carriers are neither clearly free nor clearly bound.", "LAK": 0.196}, {"member": "Bi", "note": "It takes the site Si 2g, beside 2 Si and 2 Ge. Another site or form lies close, and the other methods might prefer it.", "r²SCAN": 0.213, "TASK": 0.251, "LAK": 0.181}], "agreement": {"margin": 0.03, "all methods": {"on_each_member's_sign": {"agree": 4, "disagree": 0}, "on_each_pair's_order": {"agree": 0, "disagree": 0, "too_close_to_tell": 6}}, "r²SCAN against LAK": {"on_each_member's_sign": {"agree": 4, "disagree": 0}, "on_each_pair's_order": {"agree": 0, "disagree": 0, "too_close_to_tell": 6}, "mean_difference": 0.0272, "mean_absolute_difference_as_percent_of_the_mean_size": 14.1, "mean_absolute_difference_in_changes_between_members_as_percent_of_their_mean_size": null}, "TASK against LAK": {"on_each_member's_sign": {"agree": 4, "disagree": 0}, "on_each_pair's_order": {"agree": 0, "disagree": 0, "too_close_to_tell": 6}, "mean_difference": 0.0695, "mean_absolute_difference_as_percent_of_the_mean_size": 36.0, "mean_absolute_difference_in_changes_between_members_as_percent_of_their_mean_size": null}}}, {"quantity": "the electrons' optical mass, in free electron masses", "methods_and_checks": ["Plane-wave PAW calculations in VASP 6.6.1 (our patched build) of ordered supercells with the undoped lattice, on r²SCAN's structures (with rVV10 in a layered host), with no spin–orbit coupling. Our own script unfolds their bands onto the host's. The masses missed our check against measured plasma energies: for 10 pairs of host and dopant, HSE06's median error was 32%, and the meta-GGAs' 19 to 34%. In HSE06, Mo in In₂O₃ got no mass, and counts as a miss. P in Ge was within 1%, Sn in In₂O₃ about 10% too light, C in GaAs 45% too heavy, and Nb in SrTiO₃ 65% too light. Two labs' masses for Al in ZnO themselves differ by a factor of 1.8. Between two shapes of cell, for 120 donors and acceptors in r²SCAN, the dopant's effect on the Fermi level differed by a median of 0.006 eV (2% of its depth), and for one in ten by over 0.04 eV (9%). Its effect on the mass differed by under 4% of the mass for nine in ten."], "members": [{"member": "P", "note": "It takes the site Si 1c, beside 4 Si. Another site or form lies close, and the other methods might prefer it.", "r²SCAN": 0.45, "TASK": 0.445, "LAK": 0.443}, {"member": "As", "note": "It takes the site Si 2g, beside 2 Si and 2 Ge. Another site or form lies close, and the other methods might prefer it.", "r²SCAN": 0.46, "TASK": 0.455, "LAK": 0.457}, {"member": "Sb", "note": "It takes the site Si 2g, beside 2 Si and 2 Ge. Another site or form lies close, and the other methods might prefer it.", "r²SCAN": 0.452, "TASK": 0.448, "LAK": 0.446}, {"member": "Te", "note": "It takes the site Si 2g, beside 2 Si and 2 Ge. Another site or form lies close, and the other methods might prefer it. In TASK and LAK it has a moment. In TASK its carriers are neither clearly free nor clearly bound.", "LAK": 0.496}, {"member": "Bi", "note": "It takes the site Si 2g, beside 2 Si and 2 Ge. Another site or form lies close, and the other methods might prefer it.", "r²SCAN": 0.47, "TASK": 0.475, "LAK": 0.481}], "agreement": {"margin": 0.04, "all methods": {"on_each_member's_sign": {"agree": 4, "disagree": 0}, "on_each_pair's_order": {"agree": 0, "disagree": 0, "too_close_to_tell": 6}}, "r²SCAN against LAK": {"on_each_member's_sign": {"agree": 4, "disagree": 0}, "on_each_pair's_order": {"agree": 0, "disagree": 0, "too_close_to_tell": 6}, "mean_difference": 0.00125, "mean_absolute_difference_as_percent_of_the_mean_size": 1.5, "mean_absolute_difference_in_changes_between_members_as_percent_of_their_mean_size": null}, "TASK against LAK": {"on_each_member's_sign": {"agree": 4, "disagree": 0}, "on_each_pair's_order": {"agree": 0, "disagree": 0, "too_close_to_tell": 6}, "mean_difference": -0.001, "mean_absolute_difference_as_percent_of_the_mean_size": 0.7, "mean_absolute_difference_in_changes_between_members_as_percent_of_their_mean_size": null}}}, {"quantity": "the electrons' optical mass over that of the undoped host's rigid bands with as many, less one, in %", "methods_and_checks": ["Plane-wave PAW calculations in VASP 6.6.1 (our patched build) of ordered supercells with the undoped lattice, on r²SCAN's structures (with rVV10 in a layered host), with no spin–orbit coupling. Our own script unfolds their bands onto the host's. Between two shapes of cell, for 120 donors and acceptors in r²SCAN, the dopant's effect on the Fermi level differed by a median of 0.006 eV (2% of its depth), and for one in ten by over 0.04 eV (9%). Its effect on the mass differed by under 4% of the mass for nine in ten."], "members": [{"member": "P", "note": "It takes the site Si 1c, beside 4 Si. Another site or form lies close, and the other methods might prefer it.", "r²SCAN": 0.0, "TASK": 0.0, "LAK": 0.0}, {"member": "As", "note": "It takes the site Si 2g, beside 2 Si and 2 Ge. Another site or form lies close, and the other methods might prefer it.", "r²SCAN": 2.0, "TASK": 2.0, "LAK": 3.0}, {"member": "Sb", "note": "It takes the site Si 2g, beside 2 Si and 2 Ge. Another site or form lies close, and the other methods might prefer it.", "r²SCAN": 1.0, "TASK": 0.0, "LAK": 1.0}, {"member": "Te", "note": "It takes the site Si 2g, beside 2 Si and 2 Ge. Another site or form lies close, and the other methods might prefer it. In TASK and LAK it has a moment. In TASK its carriers are neither clearly free nor clearly bound.", "LAK": 12.0}, {"member": "Bi", "note": "It takes the site Si 2g, beside 2 Si and 2 Ge. Another site or form lies close, and the other methods might prefer it.", "r²SCAN": 5.0, "TASK": 7.0, "LAK": 9.0}], "agreement": {"margin": 8.0, "all methods": {"on_each_member's_sign": {"agree": 0, "disagree": 0, "too_close_to_tell": 4}, "on_each_pair's_order": {"agree": 0, "disagree": 0, "too_close_to_tell": 6}}, "r²SCAN against LAK": {"on_each_member's_sign": {"agree": 0, "disagree": 0, "too_close_to_tell": 4}, "on_each_pair's_order": {"agree": 0, "disagree": 0, "too_close_to_tell": 6}, "mean_difference": -1.25, "mean_absolute_difference_as_percent_of_the_mean_size": null, "mean_absolute_difference_in_changes_between_members_as_percent_of_their_mean_size": null}, "TASK against LAK": {"on_each_member's_sign": {"agree": 0, "disagree": 0, "too_close_to_tell": 4}, "on_each_pair's_order": {"agree": 0, "disagree": 0, "too_close_to_tell": 6}, "mean_difference": -1.0, "mean_absolute_difference_as_percent_of_the_mean_size": null, "mean_absolute_difference_in_changes_between_members_as_percent_of_their_mean_size": null}}}]}